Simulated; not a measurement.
{"title": "PCl₃(g) → PCl₂* + Cl*, at two bonded surface atoms (bare Ge and bare Ge) on otherwise H-covered Ge(110)", "sort": "dissociative adsorption", "process": "epitaxy on Ge from the vapour, or its doping, pretreatment or contamination", "equation": "PCl₃(g) → PCl₂* + Cl*", "surface": "H-covered Ge(110): unreconstructed. Each dangling bond bears H, except at the reacting site. The site is two bonded surface atoms (Ge and Ge), which are bare. What it costs to uncover a site isn't counted. In the equation, * marks a group on the surface.", "molecules": ["phosphorus trichloride"], "series": [{"series": "dissociative adsorption, as the reaction changes (crystal: Ge; face: (110); cover of the other sites: H; at two bonded surface atoms (bare Ge and bare Ge))", "what_changes": "the reaction", "here": "PCl₃(g) → PCl₂* + Cl*"}, {"series": "dissociative adsorption, as the crystal changes (reaction: PCl₃(g) → PCl₂* + Cl*; face: (110); cover of the other sites: H; site: two bonded surface atoms)", "what_changes": "the crystal", "here": "Ge, at two bonded surface atoms (bare Ge and bare Ge)"}, {"series": "dissociative adsorption, as the face changes (reaction: PCl₃(g) → PCl₂* + Cl*; crystal: Ge; cover of the other sites: H)", "what_changes": "the face", "here": "(110), at two bonded surface atoms (bare Ge and bare Ge)"}], "method": {"slab": "The slab has 5 atomic layers, and was built at the bulk's r²SCAN+rVV10 lattice constants. Its lowest layer is held, as is the underside's ending of H. The top's reconstruction and cover were chosen, and weren't tested against others. For this record DFT relaxed all but the 24 held atoms of the slab's 82 (Ge₆₀H₂₂), in a periodic cell of 12.00 by 11.31 Å at 90° (1.36 nm²) that is 27.5 Å high.", "dft": "Plane-wave PAW DFT in our DFT code, with a cutoff of 510 eV (around which the plane waves fade out), a 2×2 mesh of k-points shifted from Γ by 0.5 and 0.5 of a step, Gaussian smearing of 0.02 eV and a dipole correction. Each gas is one molecule in a box, at the same cutoff. Structures were converged on r²SCAN+rVV10's own forces, to 0.03 eV/Å unless a doubt says otherwise, by our optimiser, in which a learned potential only chooses the next point. Each energy is then a single point with a search for lower electronic states, magnetic ones included. The values in HSE06-D3(BJ), rev-vdW-DF2 and RPBE are such single points on r²SCAN+rVV10's structures, and not those methods' own minima or saddles. RPBE has no dispersion term, so can put a state that dispersion binds, as it does a large adsorbed molecule, far too high.", "search": "Paths were searched with the potential PET-MAD (PET-MAD-S 1.6, learned from r²SCAN without spin), with D3(BJ) added. From 2 choices of reacting atoms it relaxed 112 poses with the bonds half made, tried to climb from 18 of them to saddles, and drove the bonds from 10 other starts, and found 4 paths, repeats included. 2 of the lowest paths were then tried in DFT. The record gives one that runs downhill from the gas if there is one, and otherwise the lowest, preferring those without side reactions. Each saddle has a negative curvature in DFT, and was followed down on both sides. A lower path, or another reaction altogether, may exist. Any barrier between the gas and the path's start wasn't searched for in DFT.", "clusters": "A value “on a cluster” is the slab's in HSE06-D3(BJ), plus the named method's less HSE06-D3(BJ)'s on H12Cl3Ge6P, which is cut from each structure around the reacting atoms, with H on its 10 cut bonds. A gas is its own cluster. Those runs are our DFT code's, all-electron and scalar-relativistic, with the functionals in x2c-TZVPPall with added diffuse functions, and with no counterpoise correction. Whatever the cluster leaves out, such as most of a molecule's binding by dispersion, stays the hybrid's. As a test of the cut, the change from r²SCAN+rVV10 to HSE06-D3(BJ) in the barrier differs by 0.05 eV between cluster and slab, or 13% of that value.", "zero_point_terms": "They are harmonic, from the vibrations of 12 atoms at and around the reacting bonds, with all the others held. Each is for r²SCAN+rVV10's own states, and needn't suit a method whose value is between others.", "warnings": "The optimiser's points go through the program's interface for dynamics, which can warn of a trajectory's energy whenever the search jumps to an unrelated structure. A real change of electronic state at a given structure shows against its single point, and is then listed as a doubt."}, "known_errors": ["This sort of step missed our check against measurements. Against 3 measured activation energies of hydrides' and HCl's sticking on Si(001) and Ge(001), with zero-point terms added and the lowest of our mechanisms for each, r²SCAN+rVV10 was off by 0.33 eV on average (98% of their mean size), and too low in each. On the same structures the error was 0.26 eV (77%) in HSE06-D3(BJ), 0.21 eV (62%) in rev-vdW-DF2, 0.19 eV (57%) in RPBE. An apparent activation energy of sticking is only a rough measure of the saddle's energy from the gas.", "In 94 random steps of this kind, a second search with two to four times the tries found a path more than 0.1 eV lower, or one with no barrier, in 6, where barriers averaged 1.0 eV. Six slower ones hadn't ended, and neither search can find a mechanism that wasn't among its routes.", "On our structures, mostly of non-metals, VASP's single points repeated 133 of r²SCAN+rVV10's barriers to 0.008 eV on average (1% of their mean size), and 159 reaction energies to 0.012 eV (1%). A finer k-mesh moved such values by under 0.01 eV on average (under 1%), and by 0.17 eV at most.", "Energies are electronic ones, extrapolated to no smearing, with no zero-point, thermal or entropy terms and no spin–orbit coupling. They hold for this slab and coverage, and the slab's size wasn't varied for this case."], "doubts": ["Some of these results are doubtful; see the notes after them."], "reacting_bonds": {"site_and_mechanism": "PCl₂ goes to a surface Ge atom and Cl to the other", "bonds_to_form": ["P83–Ge8", "Cl84–Ge4"], "bonds_to_break": ["P83–Cl84"]}, "outcome": "One saddle was found on the path.", "values": [{"quantity": "barrier", "definition": "The energy of the saddle less that of the adsorbed complex. The path itself starts 0.15 eV above the latter, and no barrier between those two was calculated.", "eV": {"r²SCAN+rVV10": 0.41, "HSE06-D3(BJ)": 0.57, "rev-vdW-DF2": 0.35, "RPBE": 0.29, "ωB97M-V on a cluster": 0.64}, "agreement": "The slab's 3 methods with dispersion span 0.22 eV, or 54% of r²SCAN+rVV10's value.", "zero_point_term_to_add_eV": {"r²SCAN+rVV10": -0.03}}, {"quantity": "saddle's energy from the gas", "definition": "The energy of the saddle less that of the reactants apart. It's negative where the saddle lies below the gas's level.", "eV": {"r²SCAN+rVV10": -0.18, "HSE06-D3(BJ)": -0.18, "rev-vdW-DF2": -0.06, "RPBE": 0.67, "ωB97M-V on a cluster": 0.05}, "agreement": "The slab's 3 methods with dispersion agree on the sign, and span 0.12 eV, or 67% of r²SCAN+rVV10's value. RPBE, without dispersion, has the opposite sign to r²SCAN+rVV10. ωB97M-V on a cluster has the opposite sign to r²SCAN+rVV10.", "zero_point_term_to_add_eV": {"r²SCAN+rVV10": 0.01}}, {"quantity": "reverse barrier", "definition": "The energy of the saddle less that of the path's end.", "eV": {"r²SCAN+rVV10": 2.1, "HSE06-D3(BJ)": 2.31, "rev-vdW-DF2": 1.81, "RPBE": 1.64, "ωB97M-V on a cluster": 2.48}, "agreement": "The slab's 3 methods with dispersion span 0.50 eV, or 24% of r²SCAN+rVV10's value.", "zero_point_term_to_add_eV": {"r²SCAN+rVV10": -0.03}}, {"quantity": "largest rise", "definition": "Each method's own largest rise from one state to a later one, between the reactants and the products, among the states that it calculated. In r²SCAN+rVV10 it's from the adsorbed complex to the saddle.", "eV": {"r²SCAN+rVV10": 0.41, "HSE06-D3(BJ)": 0.57, "rev-vdW-DF2": 0.35, "RPBE": 0.67, "ωB97M-V on a cluster": 0.64}, "agreement": "The slab's 3 methods with dispersion span 0.22 eV, or 54% of r²SCAN+rVV10's value.", "zero_point_term_to_add_eV": {"r²SCAN+rVV10": -0.03}}, {"quantity": "adsorption energy", "definition": "The energy of the adsorbed complex less that of the reactants apart. It's negative where the gas binds, before it reacts. Only places near the reacting sites were searched.", "eV": {"r²SCAN+rVV10": -0.59, "HSE06-D3(BJ)": -0.75, "rev-vdW-DF2": -0.41, "RPBE": 0.37, "ωB97M-V on a cluster": -0.59}, "agreement": "The slab's 3 methods with dispersion agree on the sign, and span 0.34 eV, or 58% of r²SCAN+rVV10's value. RPBE, without dispersion, has the opposite sign to r²SCAN+rVV10.", "zero_point_term_to_add_eV": {"r²SCAN+rVV10": 0.03}}, {"quantity": "reaction energy", "definition": "The energy of the path's end less that of the reactants apart. It's negative where the step releases energy. The product is the minimum in which this path ends, and may not be the lowest.", "eV": {"r²SCAN+rVV10": -2.28, "HSE06-D3(BJ)": -2.5, "rev-vdW-DF2": -1.87, "RPBE": -0.97, "ωB97M-V on a cluster": -2.44}, "agreement": "The slab's 3 methods with dispersion agree on the sign, and span 0.63 eV, or 28% of r²SCAN+rVV10's value. RPBE, without dispersion, has the same sign as r²SCAN+rVV10.", "zero_point_term_to_add_eV": {"r²SCAN+rVV10": 0.04}}], "rate_constants": {"about": "log₁₀ of rates in s⁻¹ over one saddle at one site, by harmonic transition-state theory. Each takes its method's energies, and r²SCAN+rVV10's quantum vibrations of the atoms that the zero-point terms cover, with those under 50 cm⁻¹ raised to that. The spread is that of the methods with dispersion. It isn't the whole error, since tunnelling, other paths, anharmonic motion and the other atoms' entropy are left out. None is given where a barrier is too low for the theory, or from a molecule that the method binds by under 3kT. They haven't been checked against measurements, and aren't rates of growth or etching.", "tables": [{"of": "From the gas over the saddle. It's for a free site and an ideal gas at 1 Torr, and holds while adsorbed molecules mostly desorb again. None is given where they would mostly fill the site.", "rates": [{"celsius": 300, "log10_per_second": {"r²SCAN+rVV10": 2.1, "HSE06-D3(BJ)": 2.1, "rev-vdW-DF2": 1.0, "RPBE": -5.4, "ωB97M-V on a cluster": 0.0}, "spread_in_decades": 2.1}, {"celsius": 400, "log10_per_second": {"r²SCAN+rVV10": 2.0, "HSE06-D3(BJ)": 2.0, "rev-vdW-DF2": 1.0, "RPBE": -4.4, "ωB97M-V on a cluster": 0.2}, "spread_in_decades": 1.8}, {"celsius": 500, "log10_per_second": {"r²SCAN+rVV10": 1.9, "HSE06-D3(BJ)": 1.9, "rev-vdW-DF2": 1.1, "RPBE": -3.6, "ωB97M-V on a cluster": 0.4}, "spread_in_decades": 1.5}]}, {"of": "From the adsorbed complex over the saddle. The molecule can desorb instead, so this doesn't rank gases by how readily they react.", "rates": [{"celsius": 300, "log10_per_second": {"r²SCAN+rVV10": 9.3, "HSE06-D3(BJ)": 7.8, "rev-vdW-DF2": 9.7, "RPBE": null, "ωB97M-V on a cluster": 7.2}, "spread_in_decades": 2.5}, {"celsius": 400, "log10_per_second": {"r²SCAN+rVV10": 9.8, "HSE06-D3(BJ)": 8.6, "rev-vdW-DF2": 10.2, "RPBE": null, "ωB97M-V on a cluster": 8.1}, "spread_in_decades": 2.1}, {"celsius": 500, "log10_per_second": {"r²SCAN+rVV10": 10.2, "HSE06-D3(BJ)": 9.1, "rev-vdW-DF2": 10.5, "RPBE": null, "ωB97M-V on a cluster": 8.7}, "spread_in_decades": 1.8}]}, {"of": "Backwards from the path's end over the saddle.", "rates": [{"celsius": 300, "log10_per_second": {"r²SCAN+rVV10": -5.4, "HSE06-D3(BJ)": -7.3, "rev-vdW-DF2": -2.9, "RPBE": -1.3, "ωB97M-V on a cluster": -8.8}, "spread_in_decades": 5.9}, {"celsius": 400, "log10_per_second": {"r²SCAN+rVV10": -2.7, "HSE06-D3(BJ)": -4.3, "rev-vdW-DF2": -0.5, "RPBE": 0.8, "ωB97M-V on a cluster": -5.6}, "spread_in_decades": 5.1}, {"celsius": 500, "log10_per_second": {"r²SCAN+rVV10": -0.6, "HSE06-D3(BJ)": -2.0, "rev-vdW-DF2": 1.2, "RPBE": 2.4, "ωB97M-V on a cluster": -3.2}, "spread_in_decades": 4.4}]}]}, "states": {"about": "All of these are r²SCAN+rVV10's, unless a key names another method. An atom's number is its place in the cell, and a bonded neighbour is any atom within about 1.3 times the sum of the covalent radii, which at a saddle can be a mere contact. Energies count from the surface before the step, with any arriving gas far away. An imaginary wavenumber is from DFT's curvature along a direction that the optimiser's model gave, so its size is a lower limit. Stiff vibrations are the harmonic ones above 1300 cm⁻¹, of the atoms around the reacting bonds alone. Bader's charges are left out where their basins were doubtful, and on a slab with covalent bonds between like atoms, where their signs can mislead. Löwdin's are on another scale, and are too positive by the electrons that their orbitals miss, as their mean shows. A slab's gap and edges are those of the whole thin slab at its k-points, surface states and underside included, so they aren't the material's own. Those points omit Γ, so they can overstate even the slab's gap, and serve only to compare states. Where a molecule has no bound empty level, its LUMO is a state of its box. The dipole is the whole cell's, and is positive where its positive end is on top.", "in_order": [{"state": "the surface before the step", "is": "a minimum", "stiff_vibrations_per_cm": [2015, 2043], "bonded_neighbours_Å": {"Ge4": "Ge8 2.43, Ge7 2.43, Ge16 2.43", "Ge8": "Ge4 2.43, Ge5 2.50, Ge20 2.57"}, "loewdin_charges_e": {"Ge4": 0.18, "Ge8": -0.08, "mean of all atoms": 0.03}, "gap_eV": {"r²SCAN+rVV10": 0.98, "HSE06-D3(BJ)": 1.33}, "band_edges_from_the_vacuum_eV": {"r²SCAN+rVV10": {"highest_filled": -5.0, "lowest_empty": -4.02}, "HSE06-D3(BJ)": {"highest_filled": -5.14, "lowest_empty": -3.81}}, "dipole_e_Å": -0.06}, {"state": "the arriving gas", "is": "a molecule of PCl₃", "lengths_Å": {"P83–Cl84": 2.06}, "bonded_neighbours_Å": {"P83": "Cl84 2.06, Cl85 2.06, Cl86 2.06", "Cl84": "P83 2.06"}, "loewdin_charges_e": {"P83": 0.76, "Cl84": -0.16, "mean of all atoms": 0.07}, "homo_lumo_gap_eV": {"r²SCAN+rVV10": 5.21, "HSE06-D3(BJ)": 6.04}}, {"state": "the adsorbed complex", "is": "a minimum off the path, the lowest that was found with the gas whole, which may lie at another site", "energy_eV": -0.59, "lengths_Å": {"P83–Cl84": 2.02, "P83–Ge4": 2.52, "P83–Ge8": 3.51}, "stiff_vibrations_per_cm": [2013, 2053], "bonded_neighbours_Å": {"Ge4": "Ge7 2.46, Ge16 2.49, Ge8 2.50, P83 2.52", "Ge8": "Ge5 2.50, Ge4 2.50, Ge20 2.51", "P83": "Cl84 2.02, Cl85 2.03, Cl86 2.04, Ge4 2.52", "Cl84": "P83 2.02"}, "loewdin_charges_e": {"Ge4": 0.08, "Ge8": -0.14, "P83": 0.91, "Cl84": -0.1, "mean of all atoms": 0.03}, "gap_eV": {"r²SCAN+rVV10": 1.3, "HSE06-D3(BJ)": 1.69}, "dipole_e_Å": 0.21, "other_bonds_since_the_reactants": "Ge4–P83 formed"}, {"state": "the path's start", "is": "a minimum", "energy_eV": -0.44, "lengths_Å": {"P83–Ge8": 3.33, "Cl84–Ge4": 2.95, "P83–Cl84": 2.11}}, {"state": "the saddle", "is": "a saddle", "energy_eV": -0.18, "lengths_Å": {"P83–Ge8": 2.89, "Cl84–Ge4": 2.34, "P83–Cl84": 2.53}, "angles_deg": {"Cl84–P83–Ge8": 76, "P83–Cl84–Ge4": 100}, "imaginary_wavenumber_per_cm": 154, "stiff_vibrations_per_cm": [2008, 2054], "bonded_neighbours_Å": {"Ge4": "Cl84 2.34, Ge8 2.42, Ge7 2.44, Ge16 2.44", "Ge8": "Ge4 2.42, Ge5 2.46, Ge20 2.47, P83 2.89", "P83": "Cl85 2.03, Cl86 2.11, Cl84 2.53, Ge8 2.89", "Cl84": "Ge4 2.34, P83 2.53"}, "loewdin_charges_e": {"Ge4": 0.24, "Ge8": -0.11, "P83": 0.65, "Cl84": -0.15, "mean of all atoms": 0.03}, "gap_eV": {"r²SCAN+rVV10": 0.63, "HSE06-D3(BJ)": 0.95}, "dipole_e_Å": -0.12}, {"state": "the path's end", "is": "a minimum", "energy_eV": -2.28, "lengths_Å": {"P83–Ge8": 2.41, "Cl84–Ge4": 2.2, "P83–Cl84": 4.64}, "stiff_vibrations_per_cm": [2063, 2074], "bonded_neighbours_Å": {"Ge4": "Cl84 2.20, Ge7 2.44, Ge8 2.45, Ge16 2.45", "Ge8": "P83 2.41, Ge5 2.44, Ge4 2.45, Ge20 2.46", "P83": "Cl85 2.07, Cl86 2.07, Ge8 2.41", "Cl84": "Ge4 2.20"}, "loewdin_charges_e": {"Ge4": 0.3, "Ge8": 0.05, "P83": 0.46, "Cl84": -0.27, "mean of all atoms": 0.03}, "gap_eV": {"r²SCAN+rVV10": 2.06, "HSE06-D3(BJ)": 2.44}, "dipole_e_Å": -0.31}]}, "structures": {"about": "Positions in Å of the reacting groups and the atoms that hold them, with the vacuum along +z. The slab is periodic in its plane, so two bonded atoms may be printed a cell apart. The minima and saddles are r²SCAN+rVV10's.", "the path's start": "Ge4 2.20 4.60 14.86; Ge5 5.93 4.32 15.20; Ge7 0.02 5.67 15.14; Ge8 4.09 5.95 15.63; Ge16 2.03 2.81 13.21; Ge20 3.96 7.00 13.31; P83 3.27 4.12 18.29; Cl84 1.84 2.94 17.28; Cl85 2.05 5.59 19.01; Cl86 3.49 2.94 19.97", "the saddle": "Ge4 2.07 4.44 14.96; Ge5 5.93 4.29 15.17; Ge7 -0.04 5.66 15.16; Ge8 4.02 5.81 15.39; Ge16 1.99 2.76 13.20; Ge20 4.02 7.09 13.28; P83 3.75 5.18 18.20; Cl84 2.31 3.44 17.05; Cl85 2.42 6.67 18.56; Cl86 3.34 4.00 19.90", "the path's end": "Ge4 1.98 4.32 15.15; Ge5 6.02 4.26 15.22; Ge7 -0.05 5.67 15.19; Ge8 4.03 5.66 15.24; Ge16 2.00 2.82 13.21; Ge20 4.00 7.08 13.23; P83 4.03 7.14 17.15; Cl84 1.99 2.99 16.90; Cl85 2.38 6.42 18.16; Cl86 5.57 6.27 18.22"}, "notes_on_the_results": {"doubts": ["Another proposed path, which might be lower, came to nothing in DFT. It reacted in another way first."]}, "run_times": ["relaxations with the learned potential PET-MAD and D3(BJ) (82 atoms): 18 s on 8 vCPUs (Intel Xeon).", "search for the step's paths with the learned potential PET-MAD and D3(BJ) (86 atoms): 1,865 s on 16 vCPUs (AMD EPYC).", "r²SCAN+rVV10 relaxation in our DFT code, with the learned potential PET-MAD choosing the steps, 4 runs (82 to 86 atoms): 131 to 305 s each on 16 vCPUs (AMD EPYC, Intel Xeon).", "r²SCAN+rVV10 single point in our DFT code, with a search for lower electronic states, 7 runs (82 to 86 atoms): 178 to 831 s each on 16 vCPUs (AMD EPYC, Intel Xeon).", "r²SCAN+rVV10 relaxation of a molecule in our DFT code, with the learned potential PET-MAD choosing the steps (4 atoms): 27 s on 8 vCPUs (AMD EPYC).", "r²SCAN+rVV10 single point of a molecule in our DFT code, with a search for lower electronic states (4 atoms): 20 s on 8 vCPUs (AMD EPYC).", "r²SCAN+rVV10 search for saddles and their ends in our DFT code, with the learned potential PET-MAD choosing the steps (86 atoms): 3,384 s on 16 vCPUs (AMD EPYC).", "rev-vdW-DF2 single point of a molecule in our DFT code, with a search for lower electronic states (4 atoms): 22 s on 8 vCPUs (AMD EPYC).", "RPBE single point of a molecule in our DFT code, with a search for lower electronic states (4 atoms): 11 s on 8 vCPUs (AMD EPYC).", "HSE06-D3(BJ) single point of a molecule in our DFT code, with a search for lower electronic states (4 atoms): 25 s on 8 vCPUs (AMD EPYC).", "rev-vdW-DF2 single point in our DFT code, with a search for lower electronic states (82 atoms): 182 s on 16 vCPUs (AMD EPYC).", "RPBE single point in our DFT code, with a search for lower electronic states (82 atoms): 160 s on 16 vCPUs (Intel Xeon).", "HSE06-D3(BJ) single point in our DFT code, with a search for lower electronic states (82 atoms): 23 s on one H200.", "rev-vdW-DF2 single points on 3 structures in our DFT code, with a search for lower electronic states (86 atoms): 361 s on 16 vCPUs (AMD EPYC).", "RPBE single points on 3 structures in our DFT code, with a search for lower electronic states (86 atoms): 338 s on 16 vCPUs (AMD EPYC).", "HSE06-D3(BJ) single points on 3 structures in our DFT code, with a search for lower electronic states (86 atoms): 112 s on one H100.", "r²SCAN+rVV10 force constants by finite differences in our DFT code, 4 runs (82 to 86 atoms): 974 to 1,901 s each on 16 vCPUs (AMD EPYC, AMD EPYC 9755).", "r²SCAN+rVV10 force constants by finite differences in our DFT code (4 atoms): 93 s on 8 vCPUs (AMD EPYC).", "single points of a molecule or a capped cluster in HSE06-D3(BJ), ωB97M-V, r²SCAN+rVV10, in a triple-zeta basis, in our DFT code, 5 runs (4 to 22 atoms): 9 to 46 s each on 8 vCPUs (AMD EPYC)."]}